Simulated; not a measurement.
{"formula": "BaSn2BrF5", "space_group": "P4/nmm", "property": "orbital make-up of the electronic states", "method": {"name": "r²SCAN, with Löwdin's projections of the states", "program": "our DFT code", "known_error": "In our tests on 61 crystals, our DFT code and VASP agreed within 0.05 eV on a centre and 1 point on a share nine times in ten, but another choice of orbitals often changes a share by 10 to 60% of itself, and typically moves a centre by 0.1 eV, or by 0.3 for an early metal's d and 0.7 for a metal's p."}, "notes": ["Our DFT code projects the states on free atoms' orbitals, made orthogonal by Löwdin's method, and our own script averages over energy, so counts and shares are approximate.", "A shell's centre is the mean energy of the middle 80% of its filled states, over all its element's atoms, and its marks are the means around their 10% and 90% points. Its count includes its share of the bonds, so a formally empty shell has one too.", "What a shell has below the lowest energy that is counted, as in the 2s bands of N, O and F, is left out, so its count can be short.", "Energies are from the valence-band top, and states are counted down to −12 eV, or −17 for Ba 5p and Sn 5s. A shell may have gaps between its marks, so its centre is a mean and needn't be a level. Weight in a distant band can pull a mark far out, and the centre too.", "The shares of the highest filled and the lowest empty state are means over any states that are degenerate with them. Those within 0.3 eV can differ, since a flatter band nearby can outweigh that state.", "The rest of the states lies in shells that aren't named, such as most elements' outer s, or in no orbital, as between the atoms. Most metals' empty p shells aren't projected on, so their neighbours' counts and shares take in part of that weight.", "The empty d shell of Ba is projected on for the shares, and not for the counts.", "The d shell of Ba is wide enough to take in part of the neighbours' states, so its weight in the filled states can be too high.", "These states are calculated without spin–orbit coupling, which would split Ba 5p, Br 4p and Sn 5p.", "The remaining notes are on the crystal's structure and ground state.", "The gap of a halide in r²SCAN is typically 25 to 35% too narrow, by our tests."], "structure": {"origin_choice": 2, "cell": {"a": 5.865, "c": 9.553}, "sites": [["Ba", "2a", 0.75, 0.25, 0], ["Sn", "2c", 0.25, 0.25, 0.2747], ["Sn", "2c", 0.25, 0.25, 0.6751], ["Br", "2b", 0.75, 0.25, 0.5], ["F", "2c", 0.25, 0.25, 0.0464], ["F", "8j", 0.0169, 0.0169, 0.8098]], "relaxed_in": "r²SCAN", "starting_structure": "a calculated one from the Open Quantum Materials Database"}, "values": {"filled_shells": {"Ba 5p": {"electrons_per_atom": 5.9, "centre_eV": -11.71, "lower_mark_eV": -11.9, "upper_mark_eV": -10.5}, "Sn 5s": {"electrons_per_atom": 1.8, "centre_eV": -4.0, "lower_mark_eV": -7.7, "upper_mark_eV": -0.5}, "Sn 5p": {"electrons_per_atom": 0.9, "centre_eV": -4.08, "lower_mark_eV": -6.0, "upper_mark_eV": -1.3}, "Br 4p": {"electrons_per_atom": 5.5, "centre_eV": -1.51, "lower_mark_eV": -3.2, "upper_mark_eV": -0.4}, "F 2p": {"electrons_per_atom": 5.7, "centre_eV": -4.67, "lower_mark_eV": -6.5, "upper_mark_eV": -3.5}}, "shares_within_0.3_eV_of_the_valence_band_top_percent": {"Br 4p": 53, "Sn 5s": 32, "F 2p": 12, "Sn 5p": 2, "the rest": 1}, "shares_within_0.3_eV_of_the_conduction_band_bottom_percent": {"Sn 5p": 72, "Sn 5s": 5, "F 2p": 5, "Br 4p": 1, "Ba 5d": 1, "the rest": 17}, "shares_of_the_highest_filled_state_percent": {"Br 4p": 51, "Sn 5s": 34, "F 2p": 13, "Sn 5p": 1, "the rest": 1}, "shares_of_the_lowest_empty_state_percent": {"Sn 5p": 72, "Sn 5s": 5, "F 2p": 4, "the rest": 19}}, "ground_state": {"method": "r²SCAN", "program": "our DFT code", "energy_above_hull_meV_per_atom": 0, "magnetic_order": "none"}, "notes_on_the_results": {"notes": ["The highest energy at which Ba 5p holds most of the states is −11.49 eV, and the next band begins 3.15 eV above that."]}, "run_times": {"this_property": ["Our DFT code, r²SCAN single point with density of states, 2 runs (18 atoms, 75 k-points, 600-point k-mesh for the density of states): 29 to 50 s each on 16 vCPUs (Intel Xeon).", "Of these, the runs added for the analysis of the shells (methods run: r²SCAN) used 7.7 vCPU-minutes.", "Of these, the runs added for the analysis of the band edges (methods run: r²SCAN) used 13 vCPU-minutes.", "A calculation may also rest on runs that weren't added for it."]}}